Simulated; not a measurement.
{"formula": "Cs2KWF6", "space_group": "R-3m", "property": "magnetic ground state among collinear orders", "method": {"name": "r²SCAN+U (U = 3 eV on W)", "program": "dft", "known_error": "On oxides and halides with a U in our tests, it told rightly whether a magnet has a net moment or is an antiferromagnet in 158 of 184, missed measured ordered moments by 0.3 μB on average, and gave an order to 10 of 11 that really have none. Its competing phases and elements may have used any of our builds. Put on one zero, their energies agreed within 0.13 meV per atom in nine of ten, but about one magnetic run in fifty ended in another state."}, "notes": ["The moments are spins alone, and a site's is that within a sphere whose radius is about 0.4 of its atom's shortest bond. That holds only a third to three quarters of a 4d or 5d ion's spin.", "A label such as W1 counts that element's sites, in the structure's order.", "The values with spin–orbit coupling rest on a further run, with no atom moved and the spins started along c. All the others leave it out.", "The gap in r²SCAN+U may be too narrow, but a U on Mo or W can also open a gap in a crystal that is really a metal.", "The magnetic orders were compared without spin–orbit coupling, which is strong on W, and can change which is lowest."], "caution": "Some of these results are doubtful; see the notes after them.", "values": {"magnetic_order": "ferromagnetic", "kind_of_order_is_decided_in_this_method": false, "net_moment_μB_per_formula_unit": 3.0, "magnetisation_T": 0.17, "site_moments_μB": {"W1": 1.5, "W2": 1.51, "F1": 0.04, "F2": 0.04}, "with_spin_orbit": {"sizes_of_spin_moments_μB": {"W": 1.48}, "net_spin_moment_μB_per_formula_unit": 2.96}, "without_it_on_the_same_k_points": {"sizes_of_spin_moments_μB": {"W": 1.5}, "net_spin_moment_μB_per_formula_unit": 3.0}, "list_of_orders": [{"order": "spins opposed in 2/3 of the W1–W1 pairs at 6.53 Å, 2/3 of the W2–W2 pairs at 6.53 Å and 2/3 of the W1–W2 pairs at 6.76 Å", "energy_meV_per_magnetic_atom": -0.1}, {"order": "spins opposed in none of the W1–W1 pairs at 6.53 Å, none of the W2–W2 pairs at 6.53 Å and all of the W1–W2 pairs at 6.76 Å", "energy_meV_per_magnetic_atom": -0.1}, {"order": "spins opposed in 2/3 of the W1–W1 pairs at 6.53 Å, 2/3 of the W2–W2 pairs at 6.53 Å and half of the W1–W2 pairs at 6.76 Å", "energy_meV_per_magnetic_atom": -0.1}, {"order": "parallel spins", "energy_meV_per_magnetic_atom": 0}]}, "structure": {"cell": {"a": 6.535, "c": 33.666}, "sites": [["Cs", "6c", 0, 0, 0.1306], ["Cs", "6c", 0, 0, 0.2813], ["K", "6c", 0, 0, 0.4056], ["W", "3a", 0, 0, 0], ["W", "3b", 0, 0, 0.5], ["F", "18h", 0.1452, 0.8548, 0.0374], ["F", "18h", 0.151, 0.849, 0.4645]], "relaxed_in": "r²SCAN+U (U = 3 eV on W)", "starting_structure": "a calculated one from the Alexandria database"}, "ground_state": {"method": "r²SCAN+U", "program": "dft", "energy_above_hull_meV_per_atom": 22}, "notes_on_the_results": {"notes": ["By their coarse meshes of k-points, the list's energies can be several meV off.", "The lowest orders that were compared lie within 1 meV per magnetic atom of each other, so in this method the crystal would order only below about 10 K, if at all, unless other pairs of spins couple more strongly.", "The lowest calculated mixture of competing phases rests on the fitted energy of W, with which that metal's compounds are usually off by 0.1 eV for each of its atoms, and seldom by over 0.3. Alloys and other metal-rich compounds of W are left out in r²SCAN+U, and one of them might lower the mixture.", "The magnetic order is undecided, since the lowest states are too close to rank with confidence. One of them has opposed spins and no net moment, and the values are for another.", "No state is clearly lower than this one, of those found from eight collinear starts. The list's distances and energies, per W, are from rougher runs with fewer k-points, on the structure relaxed from parallel spins. With the full k-points, and relaxed only where that promised a gain, the best other state lies 0.1 meV per W lower. That is so slight that parallel spins are shown by convention. The gap depends on the order: in r²SCAN+U and on the same k-points, another state, with opposed spins and no net moment, has a gap that is 0.12 eV wider. The list leaves out further states, from −0.1 up."]}}